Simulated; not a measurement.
{"formula": "CaCo2SiC", "space_group": "Cmcm", "property": "band gap", "method": {"name": "HSE06, without phonons or spin–orbit coupling", "program": "dft", "known_error": "In our tests HSE06 closed several narrow gaps, of up to 0.3 eV, and an optical one of 0.75 eV. A zero can also be false where the real crystal has a lower symmetry."}, "notes": ["The remaining notes are on the crystal's structure and ground state.", "r²SCAN puts the magnetic metals Cr, Fe and Co too low in energy beside many of their compounds, so one that has been made can seem unstable, most of all where that element is among its competing phases."], "structure": {"cell": {"a": 3.779, "b": 10.275, "c": 6.653}, "sites": [["Ca", "4c", 0, 0.4484, 0.25], ["Co", "8f", 0, 0.1634, 0.0584], ["Si", "4c", 0, 0.7282, 0.25], ["C", "4a", 0, 0, 0]], "relaxed_in": "r²SCAN", "starting_structure": "a calculated one from the Alexandria database"}, "values": {"band_gap_eV": 0.0}, "ground_state": {"method": "r²SCAN", "program": "dft", "energy_above_hull_meV_per_atom": 57, "band_gap_eV": 0.0, "magnetic_order": "none"}, "run_times": {"this_property": ["HSE06 single point with band energies (10 atoms, 108 k-points, bands at 14 k-points): 23 s on 16 vCPUs (AMD EPYC)."]}}